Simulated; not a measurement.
{"formula": "CoNiPd6", "space_group": "P4/mmm", "property": "orbital make-up of the electronic states", "method": {"name": "r²SCAN, with Löwdin's projections of the states", "program": "our DFT code", "known_error": "In our tests on 61 crystals, our DFT code and VASP agreed within 0.05 eV on a centre and 1 point on a share nine times in ten, but another choice of orbitals often changes a share by 10 to 60% of itself, and typically moves a centre by 0.1 eV, or by 0.3 for an early metal's d and 0.7 for a metal's p."}, "notes": ["Our DFT code projects the states on free atoms' orbitals, made orthogonal by Löwdin's method, and our own script averages over energy, so counts and shares are approximate.", "A shell's centre is the mean energy of the middle 80% of its filled states, over all its element's atoms, and its marks are the means around their 10% and 90% points. Its count includes its share of the bonds, so a formally empty shell has one too.", "Energies are from the Fermi level, and states are counted down to −12 eV. A shell may have gaps between its marks, so its centre is a mean and needn't be a level. Weight in a distant band can pull a mark far out, and the centre too.", "Densities of states are of both spins, and are converged to about 5%, except beside narrow peaks and in dips. Those at the Fermi level are averaged over about 0.1 eV, so beside a steep edge they take in its tail.", "The rest of the states lies in shells that aren't named, such as most elements' outer s, or in no orbital, as between the atoms. Most metals' empty p shells aren't projected on, so their neighbours' counts and shares take in part of that weight.", "The remaining notes are on the crystal's structure and ground state.", "r²SCAN puts the magnetic metals Cr, Fe and Co too low in energy beside many of their compounds, so one that has been made can seem unstable, most of all where that element is among its competing phases.", "r²SCAN can give a metal moments that are too large, or that the real one lacks, and can choose the wrong order."], "values": {"filled_shells": {"Co 3d": {"electrons_per_atom": 7.5, "centre_eV": -2.7, "lower_mark_eV": -4.8, "upper_mark_eV": -0.6}, "Ni 3d": {"electrons_per_atom": 8.7, "centre_eV": -1.94, "lower_mark_eV": -3.9, "upper_mark_eV": -0.5}, "Pd 4d": {"electrons_per_atom": 9.3, "centre_eV": -2.89, "lower_mark_eV": -4.9, "upper_mark_eV": -0.8}}, "states_at_the_fermi_level_per_eV_per_atom": 1.14, "mean_states_per_eV_per_atom_in_ranges_from_the_fermi_level": {"−1.5 to 0 eV": 1.58, "−0.3 to 0 eV": 1.05, "0 to 0.3 eV": 1.02, "0 to 1.5 eV": 0.62}, "shares_at_the_fermi_level_percent": {"Pd 4d": 57, "Ni 3d": 26, "Co 3d": 8, "the rest": 9}, "states_at_the_fermi_level_per_eV_per_atom_of_its_element": {"Co 3d": 0.7, "Ni 3d": 2.41, "Pd 4d": 0.87}}, "structure": {"cell": {"a": 3.838, "c": 7.674}, "sites": [["Co", "1a", 0, 0, 0], ["Ni", "1b", 0, 0, 0.5], ["Pd", "1c", 0.5, 0.5, 0], ["Pd", "1d", 0.5, 0.5, 0.5], ["Pd", "4i", 0, 0.5, 0.2508]], "relaxed_in": "r²SCAN", "starting_structure": "a calculated one from the Alexandria database"}, "ground_state": {"method": "r²SCAN", "program": "our DFT code", "energy_above_hull_meV_per_atom": 41, "magnetic_order": "ferromagnetic"}, "notes_on_the_results": {"notes": ["Within 1.5 eV of the Fermi level the density of states, per eV and atom and averaged over about 0.1 eV, is highest (2.24) at −1.20 eV. Within 1.5 eV of the Fermi level it is lowest (0.26) at the upper end of that range."]}, "run_times": {"this_property": ["Our DFT code, r²SCAN single point with density of states (8 atoms, 800 k-points, 2,601-point k-mesh for the density of states, spin-polarised): 2.9 min on 16 vCPUs (Intel Xeon)."]}}